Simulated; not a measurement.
{"formula": "Na4Ac3ScS8", "space_group": "R-3m", "property": "Bader charges", "method": {"name": "r²SCAN+rVV10, with Bader's analysis of the density", "program": "our DFT code", "known_error": "In our tests on over 100 crystals, our DFT code's and VASP's mean charges of an element differed by 0.01 e in the median, and by about 0.3 e at most, in perchlorates, where our DFT code's match a calculation with all the electrons."}, "notes": ["A Bader charge is not an oxidation state: in a salt it's usually smaller, and in an alloy it also counts how the atoms share the space.", "Our own script averages the atoms' charges, and gives any maximum of the density on a bond between two like atoms of a non-metal or metalloid to those atoms.", "The values leave out spin–orbit coupling.", "The remaining notes are on the crystal's structure and ground state.", "The gap in r²SCAN+rVV10 is typically 20 to 30% too narrow, by our tests."], "values": {"mean_charges_e": {"Na": 0.87, "Sc": 1.92, "Ac": 2.03, "S": -1.43}, "mean_basin_volumes_Å3": {"Na": 9.8, "Sc": 11.1, "Ac": 24.2, "S": 35.1}}, "structure": {"cell": {"a": 8.406, "c": 19.805}, "sites": [["Na", "3a", 0, 0, 0], ["Na", "9e", 0.5, 0, 0], ["Sc", "3b", 0, 0, 0.5], ["Ac", "9d", 0.5, 0, 0.5], ["S", "6c", 0, 0, 0.2506], ["S", "18h", 0.1523, 0.8477, 0.5776]], "relaxed_in": "r²SCAN+rVV10", "starting_structure": "a calculated one from the Alexandria database"}, "ground_state": {"method": "r²SCAN+rVV10", "program": "our DFT code", "energy_above_hull_meV_per_atom": 57, "magnetic_order": "none"}, "run_times": {"this_property": ["Our DFT code, r²SCAN+rVV10 single point with Bader charges (16 atoms, 98 k-points): 68 s on 4 vCPUs (Intel Xeon)."]}}